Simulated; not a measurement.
{"series": "Wet etching by water, with 4 further water molecules: M(OH)₂(H₂O)–PH₂", "what_changes": "the element M", "about": "These values are gathered from the members' own records, and the series may have further members that aren't given here. A pair of members is compared in the methods that have both. The methods disagree on it if two put it in opposite orders, each by more than any stated margin, and it's otherwise too close to tell if one is within that margin. Signs are counted likewise. A percentage is null where the mean size is within the margin. Agreement between methods doesn't show that they're right.", "quantities": [{"quantity": "the free-energy barrier at 25 °C, in kJ/mol, as the largest rise from the separate reactants, their complex or an intermediate", "methods_and_checks": ["Each cluster is a free molecule, whose name gives the bond that breaks after a dash, or as atoms 1 and 2 of its SMILES, and one step's rate isn't a film's etch rate. The functionals' values are def2-TZVPD single points by PySCF 2.15.1, in SMD water unless another continuum is named, on B3LYP-D4's structures, which a learned potential proposed, and with B3LYP-D4's vibrations. Any CCSD(T) is Psi4 1.11's DLPNO, with MP2's correction to the basis limit and ωB97M-V's solvation. The separate reactants are the cluster alone, and the etchant with its waters, each at 1 mol/L but for water, which is pure. Every method's barrier is along the path whose top is the lowest found by ωB97M-V, though it may start from a minimum beside that path, and every method's highest free energy is on that same path, which needn't be the lowest by the other methods. These calculations missed their check against measurements. ωB97M-V's barriers are 13 kJ/mol (17%) off on average for molecules in water, and order 49 of 53 clearly different pairs rightly, but its differences are about as far off as the measured ones are large. Against films' etch rates it's 27 kJ/mol (30%) off for Si, Ge and their compounds, and 44 (54%) too low for metals' oxides. It orders only 24 of 35 clear pairs of films rightly, and wrongly makes nitride faster than silica in dilute HF, and Ge slower than Si in H₂O₂.", "A metal starts with at most four neighbours here, fewer than it has in many solids, and so may react far more easily than its film. Its levels include its uptake of water, which is taken to be fast, so they aren't like for like with a nonmetal's. It can take up only the case's own few waters, which it shares with any second metal, so it may still have too few."], "members": [{"member": "Ga(OH)₂(H₂O)–PH₂", "note": "Hydrolysis.", "ωB97M-V": 74.8, "PBE0-D3(BJ)": 63.0, "r²SCAN-D4": 59.1, "LC-ωPBE-D3(BJ)": 60.3, "ωB97M-V in C-PCM": 77.8}, {"member": "In(OH)₂(H₂O)–PH₂", "note": "Hydrolysis.", "ωB97M-V": 99.7, "PBE0-D3(BJ)": 80.6, "r²SCAN-D4": 84.0, "LC-ωPBE-D3(BJ)": 80.5, "ωB97M-V in C-PCM": 109.1}], "agreement": {"margin": 4.0, "all methods": {"on_each_member's_sign": {"agree": 2, "disagree": 0}, "on_each_pair's_order": {"agree": 1, "disagree": 0}}, "PBE0-D3(BJ) against ωB97M-V": {"on_each_member's_sign": {"agree": 2, "disagree": 0}, "on_each_pair's_order": {"agree": 1, "disagree": 0}, "mean_difference": -15.5, "mean_absolute_difference_as_percent_of_the_mean_size": 17.7, "mean_absolute_difference_in_changes_between_members_as_percent_of_their_mean_size": 29.3}, "r²SCAN-D4 against ωB97M-V": {"on_each_member's_sign": {"agree": 2, "disagree": 0}, "on_each_pair's_order": {"agree": 1, "disagree": 0}, "mean_difference": -15.7, "mean_absolute_difference_as_percent_of_the_mean_size": 18.0, "mean_absolute_difference_in_changes_between_members_as_percent_of_their_mean_size": 0.0}, "LC-ωPBE-D3(BJ) against ωB97M-V": {"on_each_member's_sign": {"agree": 2, "disagree": 0}, "on_each_pair's_order": {"agree": 1, "disagree": 0}, "mean_difference": -16.9, "mean_absolute_difference_as_percent_of_the_mean_size": 19.3, "mean_absolute_difference_in_changes_between_members_as_percent_of_their_mean_size": 18.9}, "ωB97M-V in C-PCM against ωB97M-V": {"on_each_member's_sign": {"agree": 2, "disagree": 0}, "on_each_pair's_order": {"agree": 1, "disagree": 0}, "mean_difference": 6.2, "mean_absolute_difference_as_percent_of_the_mean_size": 7.1, "mean_absolute_difference_in_changes_between_members_as_percent_of_their_mean_size": 25.7}}}, {"quantity": "the path's highest free energy above the separate reactants at 25 °C, in kJ/mol", "methods_and_checks": ["Each cluster is a free molecule, whose name gives the bond that breaks after a dash, or as atoms 1 and 2 of its SMILES, and one step's rate isn't a film's etch rate. The functionals' values are def2-TZVPD single points by PySCF 2.15.1, in SMD water unless another continuum is named, on B3LYP-D4's structures, which a learned potential proposed, and with B3LYP-D4's vibrations. Any CCSD(T) is Psi4 1.11's DLPNO, with MP2's correction to the basis limit and ωB97M-V's solvation. The separate reactants are the cluster alone, and the etchant with its waters, each at 1 mol/L but for water, which is pure. Every method's barrier is along the path whose top is the lowest found by ωB97M-V, though it may start from a minimum beside that path, and every method's highest free energy is on that same path, which needn't be the lowest by the other methods. These calculations missed their check against measurements. ωB97M-V's barriers are 13 kJ/mol (17%) off on average for molecules in water, and order 49 of 53 clearly different pairs rightly, but its differences are about as far off as the measured ones are large. Against films' etch rates it's 27 kJ/mol (30%) off for Si, Ge and their compounds, and 44 (54%) too low for metals' oxides. It orders only 24 of 35 clear pairs of films rightly, and wrongly makes nitride faster than silica in dilute HF, and Ge slower than Si in H₂O₂.", "A metal starts with at most four neighbours here, fewer than it has in many solids, and so may react far more easily than its film. Its levels include its uptake of water, which is taken to be fast, so they aren't like for like with a nonmetal's. It can take up only the case's own few waters, which it shares with any second metal, so it may still have too few."], "members": [{"member": "Ga(OH)₂(H₂O)–PH₂", "ωB97M-V": 65.6, "PBE0-D3(BJ)": 43.9, "r²SCAN-D4": 36.5, "LC-ωPBE-D3(BJ)": 49.8, "ωB97M-V in C-PCM": 59.3}, {"member": "In(OH)₂(H₂O)–PH₂", "ωB97M-V": 90.0, "PBE0-D3(BJ)": 69.4, "r²SCAN-D4": 62.4, "LC-ωPBE-D3(BJ)": 73.6, "ωB97M-V in C-PCM": 85.4}], "agreement": {"margin": 4.0, "all methods": {"on_each_member's_sign": {"agree": 2, "disagree": 0}, "on_each_pair's_order": {"agree": 1, "disagree": 0}}, "PBE0-D3(BJ) against ωB97M-V": {"on_each_member's_sign": {"agree": 2, "disagree": 0}, "on_each_pair's_order": {"agree": 1, "disagree": 0}, "mean_difference": -21.1, "mean_absolute_difference_as_percent_of_the_mean_size": 27.2, "mean_absolute_difference_in_changes_between_members_as_percent_of_their_mean_size": 4.5}, "r²SCAN-D4 against ωB97M-V": {"on_each_member's_sign": {"agree": 2, "disagree": 0}, "on_each_pair's_order": {"agree": 1, "disagree": 0}, "mean_difference": -28.3, "mean_absolute_difference_as_percent_of_the_mean_size": 36.4, "mean_absolute_difference_in_changes_between_members_as_percent_of_their_mean_size": 6.1}, "LC-ωPBE-D3(BJ) against ωB97M-V": {"on_each_member's_sign": {"agree": 2, "disagree": 0}, "on_each_pair's_order": {"agree": 1, "disagree": 0}, "mean_difference": -16.1, "mean_absolute_difference_as_percent_of_the_mean_size": 20.7, "mean_absolute_difference_in_changes_between_members_as_percent_of_their_mean_size": 2.5}, "ωB97M-V in C-PCM against ωB97M-V": {"on_each_member's_sign": {"agree": 2, "disagree": 0}, "on_each_pair's_order": {"agree": 1, "disagree": 0}, "mean_difference": -5.45, "mean_absolute_difference_as_percent_of_the_mean_size": 7.0, "mean_absolute_difference_in_changes_between_members_as_percent_of_their_mean_size": 7.0}}}, {"quantity": "the free energy of the whole reaction with the neutral reagent, between separate molecules with no explicit water at 25 °C, in kJ/mol", "methods_and_checks": ["Each cluster is a free molecule, whose name gives the bond that breaks after a dash, or as atoms 1 and 2 of its SMILES, and one step's rate isn't a film's etch rate. The functionals' values are def2-TZVPD single points by PySCF 2.15.1, in SMD water unless another continuum is named, on B3LYP-D4's structures, which a learned potential proposed, and with B3LYP-D4's vibrations. Any CCSD(T) is Psi4 1.11's DLPNO, with MP2's correction to the basis limit and ωB97M-V's solvation. The separate reactants are the cluster alone, and the etchant with its waters, each at 1 mol/L but for water, which is pure.", "Against eight measured equilibria, ωB97M-V's net reactions are 28 kJ/mol (109%) too favourable for the four in which HF replaces a borate's OH, and 6 (47%) off on average for the rest."], "members": [{"member": "Ga(OH)₂(H₂O)–PH₂", "ωB97M-V": -19.5, "PBE0-D3(BJ)": -9.1, "r²SCAN-D4": -17.5, "LC-ωPBE-D3(BJ)": -17.4, "CCSD(T)": -17.9, "ωB97M-V in C-PCM": -21.0}, {"member": "In(OH)₂(H₂O)–PH₂", "ωB97M-V": 22.1, "PBE0-D3(BJ)": 33.1, "r²SCAN-D4": 24.9, "LC-ωPBE-D3(BJ)": 20.2, "CCSD(T)": 21.9, "ωB97M-V in C-PCM": 24.3}], "agreement": {"margin": 4.0, "all methods": {"on_each_member's_sign": {"agree": 2, "disagree": 0}, "on_each_pair's_order": {"agree": 1, "disagree": 0}}, "PBE0-D3(BJ) against ωB97M-V": {"on_each_member's_sign": {"agree": 2, "disagree": 0}, "on_each_pair's_order": {"agree": 1, "disagree": 0}, "mean_difference": 10.7, "mean_absolute_difference_as_percent_of_the_mean_size": 51.4, "mean_absolute_difference_in_changes_between_members_as_percent_of_their_mean_size": 1.4}, "r²SCAN-D4 against ωB97M-V": {"on_each_member's_sign": {"agree": 2, "disagree": 0}, "on_each_pair's_order": {"agree": 1, "disagree": 0}, "mean_difference": 2.4, "mean_absolute_difference_as_percent_of_the_mean_size": 11.5, "mean_absolute_difference_in_changes_between_members_as_percent_of_their_mean_size": 1.9}, "LC-ωPBE-D3(BJ) against ωB97M-V": {"on_each_member's_sign": {"agree": 2, "disagree": 0}, "on_each_pair's_order": {"agree": 1, "disagree": 0}, "mean_difference": 0.1, "mean_absolute_difference_as_percent_of_the_mean_size": 9.6, "mean_absolute_difference_in_changes_between_members_as_percent_of_their_mean_size": 9.6}, "CCSD(T) against ωB97M-V": {"on_each_member's_sign": {"agree": 2, "disagree": 0}, "on_each_pair's_order": {"agree": 1, "disagree": 0}, "mean_difference": 0.7, "mean_absolute_difference_as_percent_of_the_mean_size": 4.3, "mean_absolute_difference_in_changes_between_members_as_percent_of_their_mean_size": 4.3}, "ωB97M-V in C-PCM against ωB97M-V": {"on_each_member's_sign": {"agree": 2, "disagree": 0}, "on_each_pair's_order": {"agree": 1, "disagree": 0}, "mean_difference": 0.35, "mean_absolute_difference_as_percent_of_the_mean_size": 8.9, "mean_absolute_difference_in_changes_between_members_as_percent_of_their_mean_size": 8.9}}}]}